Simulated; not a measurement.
{"formula": "C4H9Cl2N3Pt", "space_group": "C2/c", "property": "Bader charges", "method": {"name": "r²SCAN+rVV10, with Bader's analysis of the density", "program": "our DFT code", "known_error": "In our tests on over 100 crystals, our DFT code's and VASP's mean charges of an element differed by 0.01 e in the median, and by about 0.3 e at most, in perchlorates, where our DFT code's match a calculation with all the electrons."}, "notes": ["Sites are numbered by element in the order of the structure's list, and are given only where an element's atoms differ by 0.05 e or more.", "A Bader charge is not an oxidation state: in a salt it's usually smaller, and in an alloy it also counts how the atoms share the space.", "Our own script averages the atoms' charges, and gives any maximum of the density on a bond between two like atoms of a non-metal or metalloid to those atoms.", "The values leave out spin–orbit coupling.", "The remaining notes are on the crystal's structure and ground state.", "In a crystal of molecules, the gap in r²SCAN+rVV10 was typically 35 to 45% narrower than by G₀W₀ in our tests.", "With spin–orbit coupling a gap in r²SCAN+rVV10 is usually too narrow, so it needn't be nearer the real one than the gap without."], "caution": "The crystal's structure or ground state is in some doubt; see the notes after the results.", "values": {"mean_charges_e": {"Pt": 0.74, "C": 0.6, "N": -1.27, "H": 0.2, "Cl": -0.58}, "charges_of_unlike_sites_e": {"C1": 1.22, "C2": 1.23, "C3": -0.02, "C4": -0.02, "N1": -1.23, "N2": -1.36, "N3": -1.22, "H1": 0.45, "H2": 0.04, "H3": 0.49, "H4": 0.08, "H5": 0.09, "H6": 0.06, "H7": 0.08, "H8": 0.09, "H9": 0.46}, "mean_basin_volumes_Å3": {"Pt": 22.4, "C": 8.0, "N": 13.6, "H": 5.2, "Cl": 30.0}}, "structure": {"cell": {"a": 16.007, "b": 9.797, "c": 12.647, "beta": 123.41}, "sites": [["Pt", "8f", 0.1498, 0.0639, 0.1921], ["C", "8f", 0.0499, 0.1863, 0.4642], ["C", "8f", 0.0773, 0.2862, 0.0059], ["C", "8f", 0.0889, 0.3921, 0.9306], ["C", "8f", 0.1556, 0.2058, 0.5046], ["N", "8f", 0.0075, 0.0971, 0.1203], ["N", "8f", 0.0165, 0.7264, 0.0172], ["N", "8f", 0.1506, 0.2095, 0.0863], ["H", "8f", 0.0288, 0.035, 0.3526], ["H", "8f", 0.0375, 0.477, 0.9077], ["H", "8f", 0.0705, 0.3349, 0.5874], ["H", "8f", 0.0728, 0.3468, 0.8423], ["H", "8f", 0.1658, 0.4291, 0.9829], ["H", "8f", 0.1595, 0.2958, 0.4563], ["H", "8f", 0.1813, 0.1173, 0.4782], ["H", "8f", 0.2044, 0.2229, 0.6066], ["H", "8f", 0.218, 0.2349, 0.101], ["Cl", "8f", 0.1431, 0.1038, 0.8177], ["Cl", "8f", 0.1825, 0.4774, 0.732]], "relaxed_in": "r²SCAN+rVV10", "starting_structure": "a measured one from the Crystallography Open Database"}, "ground_state": {"method": "r²SCAN+rVV10", "program": "our DFT code", "energy_above_hull_meV_per_atom": 148, "magnetic_order": "none"}, "notes_on_the_results": {"notes": ["The basins leave out 3% of the cell, where the density is under 0.001 electrons per bohr³.", "The remaining notes are on the crystal's structure and ground state.", "The ground state's band edges weren't searched for again with spin–orbit coupling, so its gap with that may be too wide."]}, "run_times": {"this_property": ["Our DFT code, r²SCAN+rVV10 single point with Bader charges (76 atoms, 48 k-points): 38 s on 16 vCPUs (Intel Xeon)."]}}